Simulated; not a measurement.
{"formula": "K2AgCaBr5", "space_group": "Cmc2_1", "property": "band gap", "method": {"name": "HSE06, without phonons or spin–orbit coupling, but for the values that name the coupling", "program": "dft"}, "caution": "The crystal's structure or ground state is in some doubt; see the notes after the results.", "values": {"band_gap_eV": 4.08, "gap_type": "direct", "valence_top_at": "Γ", "conduction_bottom_at": "Γ", "least_direct_gap_eV": 4.08, "band_gap_with_spin_orbit_eV": 4.06}, "structure": {"cell": {"a": 4.329, "b": 18.586, "c": 13.65}, "sites": [["K", "4a", 0, 0.1088, 0], ["K", "4a", 0, 0.1293, 0.375], ["Ag", "4a", 0, 0.4762, 0.2333], ["Ca", "4a", 0, 0.2068, 0.6727], ["Br", "4a", 0, 0.055, 0.6303], ["Br", "4a", 0, 0.2851, 0.0289], ["Br", "4a", 0, 0.3059, 0.3154], ["Br", "4a", 0, 0.3609, 0.6844], ["Br", "4a", 0, 0.4953, 0.9184]], "relaxed_in": "r²SCAN+rVV10", "starting_structure": "a calculated one from the Alexandria database"}, "ground_state": {"method": "r²SCAN+rVV10", "program": "dft", "energy_above_hull_meV_per_atom": 7, "band_gap_eV": 3.25, "magnetic_order": "none"}, "notes_on_the_results": {"notes": ["The gap with spin–orbit coupling is HSE06's, less the 0.02 eV that the coupling takes from the gap in r²SCAN on this structure.", "The remaining notes are on the crystal's structure and ground state.", "The crystal's relaxation moved far from the starting structure."], "on_the_method": {"known_error": "In our tests on ten ionic halides to which it gave 4 to 6 eV, HSE06 was 1.1 to 2.6 eV narrower than the measured band gap."}}, "run_times": {"this_property": ["HSE06 single point with band energies (18 atoms, 10 k-points, bands at 2 k-points): 29 s on 16 vCPUs (Intel Xeon).", "r²SCAN single point, 2 runs (18 atoms): 16 s (20 k-points) and 44 s (80 k-points) on 4 vCPUs (Intel Xeon).", "r²SCAN single point with band energies (18 atoms, 20 k-points, bands at 54 k-points): 25 s on 16 vCPUs (Intel Xeon).", "r²SCAN single point with band energies (18 atoms, 20 k-points, bands at 5 k-points): 20 s on 4 vCPUs (Intel Xeon).", "r²SCAN+SOC single point with band energies (18 atoms, 20 k-points, with a search for the band edges over many further k-points): 1.7 min on 16 vCPUs (AMD EPYC).", "Together these used 46 vCPU-minutes.", "Of these, the runs added for a study of the band edges with spin–orbit coupling (methods run: r²SCAN, r²SCAN+SOC) used 39 vCPU-minutes.", "A calculation may also rest on runs that weren't added for it."]}}